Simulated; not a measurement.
{"material": "amorphous Sn₀.₆Al₀.₄O₁.₈ on GaN", "family": "amorphous insulators on GaN and silicon carbide", "design": {"channel": "GaN", "host": "Sn", "guest": "Al", "share": 0.4, "nitrogen": 0}, "what": "band alignment of amorphous Sn₀.₆Al₀.₄O₁.₈ on GaN(0001)", "method": "The line-up is the mean of 10 stacks in r²SCAN, and the insulator's edges are the median of 6 vibrating cells in dielectric-dependent PBE0. All were quenched with the learned potential PET-MAD. The channel's edges are HSE06's, with spin–orbit coupling. The code is our DFT code, but for the channel's lattice and spin–orbit shift and the permittivity, which are VASP's. The interfaces are abrupt, with no interlayer. A stack has a gap if r²SCAN gives it over 0.3 eV at its one k-point. The others are averaged in, and the barriers are unsound if they are the majority. The optical permittivity is from r²SCAN in VASP.", "check_against_measurements": {"summary": "Barriers for holes were compared with 18 photoemission values from three groups, mostly of simple oxides on GaN. A change of insulator within one group's values was 0.63 eV off, against 1.03 eV for predicting no change, but among the metal oxides alone it was hardly better than predicting no change. Barriers for electrons failed the same check (1.6 eV off, no better than no change), and oxynitrides, the interface's own dipole and the other properties are unchecked.", "properties": {"barrier for holes": {"bar": "missed, with an error in a change of 0.63 eV, where 0.5 was allowed and predicting no change gives 1.03", "least_change_taken_as_resolved": "0.65 eV"}}, "failed": {"barrier for electrons": "an error in a change of 1.63 eV, against a bar of 0.50 and 1.60 for predicting no change"}}, "known_limit": "Against 12 measured cases on GaN and SiC, ten of this method's conduction edges were within about 0.8 eV, as often high as low. MgO's was about 3 eV too low, and that of an oxide of Al and Ti 1.5 eV too high. So a change in the barrier for electrons between insulators was no better than predicting none.", "caveats": ["By our own rule, a cell is partly crystallised if its cations' strongest Bragg peak is over half a perfect crystal's. Glassy ones have 0.15 to 0.4 of it, and some lie between.", "The hybrid's gaps of these glasses can miss those of real films by about 2 eV either way. Silica's is 9.9 eV against a measured 8.9 (Afanas'ev and Stesmans, 2000), and MgO's barriers on GaN are 2.3 eV for holes and 0.1 for electrons, against a measured 1.2 and 2.8 (Supardan and colleagues, 2019)."], "percent_of_stacks_with_a_gap": 100.0, "channel_gap_ev": 3.154, "values": {"electron_barrier_ev": -0.58, "hole_barrier_ev": 1.387, "insulator_gap_ev": 3.961, "density_g_cm3": 5.011, "optical_permittivity": 3.485}, "standard_errors_of_sampling": {"electron_barrier_ev": 0.106, "hole_barrier_ev": 0.115, "insulator_gap_ev": 0.102, "density_g_cm3": 0.114, "optical_permittivity": 0.072}, "partly_crystallised_but_counted_with_the_rest": {"stacks": "0 of 10", "cells_of_the_glass": "0 of 6"}, "definitions": "The barrier for holes is the channel's valence edge less the insulator's, and that for electrons is the insulator's conduction edge less the channel's. By our own rule, the glass's valence edge passes over one filled level for every 20 anions, which in oxides usually puts it 0.2 to 0.7 eV under the highest, and with nitrogen can put it further. Its conduction edge passes over up to as many empty levels that are spread over fewer than ten atoms.", "run_times": ["r²SCAN and HSE06 on the channel's crystal in our DFT code (4 atoms): 11 s on 16 vCPUs (Intel Xeon).", "melt, quench and vibrations of the glass with PET-MAD, 6 runs (112 atoms): 1,920 to 2,768 s each on 4 vCPUs (AMD EPYC).", "r²SCAN relaxation of the glass in our DFT code, 6 runs (112 atoms): 139 to 294 s each on 16 vCPUs (AMD EPYC, Intel Xeon).", "levels of the glass in our DFT code, once with HSE06 and twice with dielectric-dependent PBE0, 6 runs (112 atoms): 239 to 422 s each on 16 vCPUs (AMD EPYC, Intel Xeon).", "melt and quench of the insulator on the channel with PET-MAD, 10 runs (303 atoms): 1,075 to 1,761 s each on 16 vCPUs (AMD EPYC).", "r²SCAN relaxation of the stack in our DFT code, 10 runs (393 atoms): 393 to 1,209 s each on 16 vCPUs (Intel Xeon)."]}